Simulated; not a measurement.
{"formula": "RbY(SeO4)2", "space_group": "P-3m1", "property": "electric field gradients and quadrupole couplings", "method": {"name": "r²SCAN", "program": "dft", "known_error": "In our tests on 74 crystals, 83 quadrupole couplings of various elements lay typically 10% from the measured ones, and within 25% four times in five, though small ones can be far off."}, "notes": ["The gradients are for atoms at rest. Vzz is the tensor's principal value of largest size. A coupling is the size of eQVzz/h, for the isotope's tabulated quadrupole moment Q (Stone, IAEA, INDC(NDS)-0833, 2021). A site's number counts its element's sites in the structure's order.", "The remaining notes are on the crystal's structure and ground state.", "The gap in r²SCAN is typically 20 to 30% too narrow, by our tests."], "caution": "The crystal's structure or ground state is in some doubt; see the notes after the results.", "values": {"sites": {"Rb": {"Vzz_1e21_V_per_m2": -0.35, "asymmetry": 0.0, "Vzz_axis": "along c", "isotope": "87Rb", "quadrupole_coupling_size_MHz": 1.12, "highest_NQR_line_MHz": 0.562}, "Y": {"Vzz_1e21_V_per_m2": -1.49, "asymmetry": 0.0}, "Se": {"Vzz_1e21_V_per_m2": -7.3, "asymmetry": 0.0}, "O1": {"Vzz_1e21_V_per_m2": 18.5, "asymmetry": 0.0, "isotope": "17O", "quadrupole_coupling_size_MHz": 11.5, "highest_NQR_line_MHz": 3.44}, "O2": {"Vzz_1e21_V_per_m2": 16.6, "asymmetry": 0.02, "isotope": "17O", "quadrupole_coupling_size_MHz": 10.3, "highest_NQR_line_MHz": 3.09}}}, "structure": {"cell": {"a": 5.67, "c": 8.031}, "sites": [["Rb", "1a", 0, 0, 0], ["Y", "1b", 0, 0, 0.5], ["Se", "2d", "1/3", "2/3", 0.2532], ["O", "2d", "1/3", "2/3", 0.0527], ["O", "6i", 0.1766, 0.8234, 0.3265]], "relaxed_in": "r²SCAN", "starting_structure": "a calculated one, made by putting other elements into a structure from the Materials Project or the Crystallography Open Database and relaxing it with the learned potential PET-OMat"}, "ground_state": {"method": "r²SCAN", "program": "dft", "energy_above_hull_meV_per_atom": 22, "magnetic_order": "none"}, "notes_on_the_results": {"notes": ["The remaining notes are on the crystal's structure and ground state.", "The crystal lies 22 meV per atom above another structure of this formula, one built by analogy with a form of RbLuS₂O₈, in space group P2/c."]}, "run_times": {"this_property": ["r²SCAN single point with electric field gradients (12 atoms, 240 k-points): 15 s on 4 vCPUs (Intel Xeon)."]}}